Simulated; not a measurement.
{"formula": "BaCl2", "space_group": "P-62m", "property": "dielectric response", "method": {"name": "r²SCAN perturbation theory for the field, and r²SCAN+rVV10 finite displacements for the vibrations, at 0 K", "program": "dft", "known_error": "In our tests against measurements, in r²SCAN, electronic permittivities of main-group and closed-shell compounds were typically 4% too high (65 crystals), and static ones under 20 were 4% off (85, mostly measured at room temperature)."}, "notes": ["The indices and the reflectance, at normal incidence, hold well below the gap and above the vibrations, and the polarisability is by Clausius and Mossotti's relation. A single permittivity is a mean over directions, and the single index and the reflectance follow from the mean electronic permittivity. The principal indices are listed lowest first, and the birefringence is their spread.", "Tensors have x along a and y in the plane of a and b, and a Born tensor is that of the atom at its site's listed position, with a row for each direction of the field. An element's sites are numbered in the structure's order.", "The listed frequencies are harmonic, at Γ and transverse, with each degenerate set given once. Stability away from Γ wasn't calculated.", "The static permittivity is for a cell that keeps its shape, so it leaves out any part from a piezoelectric strain.", "The remaining notes are on the crystal's structure and ground state.", "The gap of a halide in r²SCAN+rVV10 is typically 25 to 35% too narrow, by our tests."], "structure": {"cell": {"a": 8.052, "c": 4.613}, "sites": [["Ba", "1a", 0, 0, 0], ["Ba", "2d", "1/3", "2/3", 0.5], ["Cl", "3f", 0.4109, 0, 0], ["Cl", "3g", 0.7439, 0, 0.5]], "relaxed_in": "r²SCAN+rVV10", "starting_structure": "a calculated one from the Materials Project"}, "values": {"static_permittivity": 9.63, "electronic_permittivity": 3.12, "ionic_permittivity": 6.5, "refractive_index": 1.77, "principal_refractive_indices": [1.753, 1.774, 1.774], "birefringence": 0.022, "reflectance_below_the_gap": 0.077, "electronic_polarisability_Å3_per_formula_unit": 8.54, "static_permittivity_tensor": [[8.9, 0, 0], [0, 8.9, 0], [0, 0, 11.1]], "electronic_permittivity_tensor": [[3.15, 0, 0], [0, 3.15, 0], [0, 0, 3.07]], "born_charges_e": [{"site": "Ba1", "mean": 2.64, "tensor": [[2.51, 0, 0], [0, 2.51, 0], [0, 0, 2.9]]}, {"site": "Ba2", "mean": 2.65, "tensor": [[2.79, 0.02, 0], [-0.02, 2.79, 0], [0, 0, 2.38]]}, {"site": "Cl1", "mean": -1.32, "tensor": [[-1.15, 0, 0], [0, -1.44, 0], [0, 0, -1.38]]}, {"site": "Cl2", "mean": -1.32, "tensor": [[-1.51, 0, 0], [0, -1.29, 0], [0, 0, -1.17]]}], "infrared_active_frequencies_cm-1": [54, 91, 96, 108, 123, 135, 181, 183, 195], "permittivity_that_each_adds": [1.25, 0.88, 0.75, 0.57, 1.33, 1.12, 0.09, 0.29, 0.23], "other_optical_frequencies_cm-1": [47, 112, 124, 127, 156, 183, 227], "highest_polar_longitudinal_frequency_cm-1": 231}, "measured": ["Measured on BaCl2 (α, Pnma): refractive index 1.73 (at 589 nm).", "Measured on BaCl2 (α, Pnma): refractive index 1.736.", "Measured on BaCl2 (monoclinic): refractive index 1.736 (at 589 nm).", "Measured on BaCl2 (Pnma): static permittivity 11.4 (298 K, at 60 MHz).", "Measured on BaCl2 (Pnma): static permittivity 9.81 (298 K)."], "ground_state": {"method": "r²SCAN+rVV10", "program": "dft", "energy_above_hull_meV_per_atom": 0, "magnetic_order": "none"}, "notes_on_the_results": {"notes": ["Of the 6.50 that the ions add to the mean permittivity, 1.33 comes from the vibration at 123 cm⁻¹ (kinetic energy 69% Cl and 31% Ba), 1.25 from that at 54 cm⁻¹ (83% Ba and 17% Cl) and 1.12 from that at 135 cm⁻¹ (83% Cl and 17% Ba). The polar vibrations' mean frequency, weighted by what each adds and taken over inverse squares, is 88 cm⁻¹.", "The lowest optical vibration's kinetic energy is 100% Ba, and the highest one's 100% Cl."]}, "run_times": {"this_property": ["r²SCAN+rVV10 finite-difference Γ-point phonons with their ground state (9 atoms, 45 k-points): 27 s on 16 vCPUs (Intel Xeon).", "r²SCAN DFPT permittivity and Born charges with their ground state (9 atoms, 45 k-points, further k-points of its own for the field's response): 41 s on 4 vCPUs (Intel Xeon).", "Together these used 9.9 vCPU-minutes."]}}